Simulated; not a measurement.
{"formula": "CsNbB2O6", "space_group": "Pmn2_1", "property": "point defect", "of": {"defect": "interstitial B"}, "method": {"name": "HSE06 supercell at one k-point, with the atoms held where r²SCAN left them after a search in PBEsol, and corrected for its size", "program": "VASP 6.6.1, with our DFT code for the band gap and the permittivities, and pydefect 0.10.1 for the correction"}, "notes": ["VASP then ran HSE06 on six of the defect's structures and on the perfect cell, with the atoms held. Those are the states that were stable in r²SCAN or might become so, and the hybrid hasn't tested any other charge. The valence-band top is the perfect cell's highest level, moved by r²SCAN's step from its k-point to the true top, and the gap of 4.8 eV is HSE06's by our DFT code.", "Each charge's spin was chosen at a k-point that splits degenerate levels, and in PBEsol unless another came close there, so a higher one may be the true one. Only its likeliest places were calculated, so a lower one may have been missed. Only the nearest neighbours are listed, so longer bonds may be left out.", "In such a compound of Nb, HSE06's gap may be too wide as well as too narrow, and the levels' depths err with it.", "The remaining notes are on the crystal's structure and ground state.", "In a wide-gap oxide of Ti, V, Nb, Ta, Mo or W, the gap in r²SCAN is typically 0 to 15% below the measured edge of absorption, by our tests."], "caution": "Some of these results are doubtful; see the notes after them.", "structure": {"cell": {"a": 7.579, "b": 3.996, "c": 9.766}, "sites": [["Cs", "2a", 0, 0.0305, 0], ["Nb", "2a", 0, 0.3859, 0.3897], ["B", "4b", 0.1632, 0.5111, 0.678], ["O", "2a", 0, 0.5346, 0.7439], ["O", "2a", 0, 0.937, 0.3889], ["O", "4b", 0.1765, 0.4408, 0.5429], ["O", "4b", 0.191, 0.4346, 0.2551]], "relaxed_in": "r²SCAN", "starting_structure": "a measured one from the Crystallography Open Database"}, "values": {"host_band_gap_eV": 4.82, "stable_charges": null, "transition_levels": [{"charges": "+3/+2", "above_valence_band_eV": 3.29, "below_conduction_band_eV": 1.53}, {"charges": "+2/0", "above_valence_band_eV": null, "below_conduction_band_eV": null}]}, "ground_state": {"method": "r²SCAN", "program": "our DFT code", "energy_above_hull_meV_per_atom": 0, "magnetic_order": "none"}, "notes_on_the_results": {"notes": ["Charges from +3 to −1 were calculated, in a supercell of 80 atoms whose images lie 11.0 Å apart. There, at one mean-value k-point, away from Γ, VASP relaxed about 40 defect structures with PBEsol, and then, with r²SCAN, the best at each charge that the defect held. A relaxation stops, often at its first step in the second functional, once it is predicted to gain under 4 meV more in the first or 8 meV in the second, and that gain is counted. One that runs out of steps may have up to 50 meV left. The size correction (after Kumagai and Oba) uses a static permittivity of 8.4 to 10.6 by axis.", "The study in r²SCAN has these doubts. The closed shell at a charge of +1 came out unstable beside a stable open one, from whose structure it wasn't started. So a lower form or spin of it may have been missed, and its energy and levels aren't settled. By this method an electron also traps itself in the perfect crystal, by 0.27 eV, so no more than the rest of its depth binds it to the defect. The hybrid ran only on its structures, so a level beside a charge of +1 isn't settled here either.", "As the Fermi level rises through the gap, the defect's charge seems to go from +3 to +2, then 0. (+3/+2) lies 3.29 eV above the valence-band top and 1.53 eV below the conduction-band bottom. (+2/0) isn't settled, and came out 4.06 eV above the valence-band top and 0.76 eV below the conduction-band bottom. It takes more than one electron at once (negative U), and there the charge +1 lies 0.11 eV higher. No negative state was found to be stable in the gap.", "At a charge of +3, it has 3 O at 1.34 to 1.38 Å, and one O atom has moved 0.9 Å towards it. At a charge of +2, with one unpaired electron and 88% of the atoms' spin on one Nb, it has 3 O at 1.33 to 1.39 Å, and 2 O atoms have moved 0.7 to 0.9 Å towards it. At a charge of 0, with one unpaired electron and 80% of the atoms' spin on two Nb, it has 2 O at 1.36 to 1.44 Å.", "At a charge of +3, HSE06 leaves a force of 0.9 eV/Å, net of any in the perfect cell, on an atom, so that state might gain up to some tenths of an eV by relaxing. With self-interaction taken out, the study in r²SCAN traps an electron 1.87 eV from the conduction-band bottom, at a charge of +2. Methods can differ by half an eV or more on such a carrier, even on one structure.", "At a charge of +3, +1 and −1 at least one starting structure didn't settle, or rearranged the whole cell, and is left out.", "The search started with this B in the crystal's open spaces, in a bond, and sharing a site with an atom of each element, though the outermost charges may have begun only in the open spaces. Where that left a charge with several likely forms, r²SCAN relaxed each, and chose among them. At +1 and 0 the hybrid was also run on a form or spin that lay a little higher, and took the lower by its own energies. A lower form that none of the starts leads to isn't ruled out."], "on_the_method": {"known_error": "This sort of defect wasn't checked systematically, but donors' levels deeper than 0.1 eV were 0.3 eV from measured ones on average, and anion vacancies' 0.5 eV."}}, "run_times": {"this_property": ["Our DFT code, r²SCAN single point (20 atoms, 36 k-points): 16 s on 4 vCPUs (Intel Xeon).", "Our DFT code, HSE06 single point with band energies (20 atoms, 20 k-points, bands at 4 k-points): 45 s on 16 vCPUs (AMD EPYC).", "Our DFT code, r²SCAN single point with band energies (20 atoms, 72 k-points, bands at 4 k-points): 23 s on 4 vCPUs (AMD EPYC).", "Our DFT code, r²SCAN DFPT Γ-point phonons, permittivity and Born charges with their ground state (20 atoms, 36 k-points, further k-points of its own for the field's response): 57 s on 16 vCPUs (AMD EPYC).", "pydefect, finite-size charge corrections, 63 runs: 1 to 5 s each on 4 vCPUs, summing to 3.2 min.", "Its runs, timed or not, include those on the perfect crystal, and the semilocal search for the defect's structures."]}}